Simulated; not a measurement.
{"formula": "C8H4IMnO3", "space_group": "P2_12_12_1", "property": "relaxed structure and formation energy", "method": {"name": "r²SCAN+rVV10", "program": "dft", "known_error": "On molecular and organic crystals with hydrogen in our tests, none with a Hubbard U, it put 14 formation energies 0.1 eV per atom below their measured enthalpies, and made volumes 5% too small, on average. Its competing phases and elements may have used any of our builds. Put on one zero, their energies agreed within 0.13 meV per atom in nine of ten, but about one magnetic run in fifty ended in another state."}, "notes": ["The values with spin–orbit coupling rest on a further run, with no atom moved. All the others leave it out.", "The hull is built from a list of measured and predicted phases of these elements, in the same method. Most of those were relaxed by a learned potential and then loosely by DFT, which in a few left the potential's cell as it was.", "In our tests the cohesive energies of 22 transition metals missed by 0.4 eV per atom on average, and a compound carries its elements' errors in proportion.", "The formation energy leaves out zero-point energy, which matters with so much hydrogen.", "The cohesive energy is relative to free atoms, and not to free molecules.", "An organic compound can lie far above the hull and still keep, since its bonds change only over high barriers.", "The groups are judged by their atoms' distances, and leave out bonds to metals.", "A label such as H1 counts that element's sites, in the structure's order.", "Our list of phases has no other structure of this formula, so none was compared.", "In a crystal of molecules, the gap in r²SCAN+rVV10 was typically 35 to 45% narrower than by G₀W₀ in our tests."], "values": {"formation_energy_eV_per_atom": -0.273, "energy_above_hull_meV_per_atom": 371, "cohesive_energy_eV_per_atom": 5.24, "band_gap_eV": 3.76, "gap_is_direct": false, "least_direct_gap_eV": 3.85, "density_g_per_cm3": 2.44, "volume_Å3_per_atom": 13.19, "magnetic_order": "none", "formation_energy_with_spin_orbit_eV_per_atom": -0.272, "band_gap_with_spin_orbit_eV": 3.75, "least_direct_gap_with_spin_orbit_eV": 3.83, "covalent_groups_of_non_metals_per_formula_unit": {"C5H4I": 1, "CO": 3}, "dimensions_of_bonding": 0, "is_polar": false, "nearest_neighbours_Å": {"H–C": 1.08, "C–O": 1.15, "C–C": 1.42, "Mn–C": 1.76, "C–I": 2.08}, "neighbours": {"Mn": "8 C (3 at 1.76 to 1.77 and 5 at 2.13 to 2.16 Å)", "H1, H2, H3 and H4": "1 C at 1.08 Å", "C1, C2, C3 and C4": "1 H at 1.08 Å, 2 C at 1.42 to 1.43 Å (C–C–C 107 to 109°) and 1 Mn at 2.13 to 2.15 Å", "C5": "2 C at 1.42 Å (109° apart), 1 I at 2.08 Å and 1 Mn at 2.16 Å", "C6, C7 and C8": "1 O at 1.15 to 1.16 Å and 1 Mn at 1.76 to 1.77 Å (O–C–Mn 178 to 179°)", "O1, O2 and O3": "1 C at 1.15 to 1.16 Å", "I": "1 C at 2.08 Å"}, "lowest_mixture_of_other_formulas": [{"formula": "C", "share_of_atoms": 0.461}, {"formula": "MnI2·2H2O", "space_group": "C2/m", "share_of_atoms": 0.265, "formation_energy_eV_per_atom": -0.988, "structure_is_from": "our own calculations"}, {"formula": "H2O", "space_group": "R-3", "share_of_atoms": 0.147, "formation_energy_eV_per_atom": -1.067, "structure_is_from": "the Materials Project"}, {"formula": "MnO(OH)", "space_group": "P2_1/c", "share_of_atoms": 0.078, "formation_energy_eV_per_atom": -1.754, "structure_is_from": "the Materials Project"}, {"formula": "MnCO3", "space_group": "R-3c", "share_of_atoms": 0.049, "formation_energy_eV_per_atom": -1.782, "structure_is_from": "the Materials Project"}], "energy_above_that_mixture_meV_per_atom": 371}, "structure": {"cell": {"a": 7.187, "b": 10.553, "c": 11.825}, "sites": [["Mn", "4a", 0.1852, 0.0196, 0.4462], ["H", "4a", 0.0821, 0.1543, 0.648], ["H", "4a", 0.0705, 0.6425, 0.2088], ["H", "4a", 0.0946, 0.2847, 0.4529], ["H", "4a", 0.0918, 0.4316, 0.8918], ["C", "4a", 0.0268, 0.1232, 0.5678], ["C", "4a", 0.033, 0.1924, 0.4651], ["C", "4a", 0.0531, 0.6174, 0.1211], ["C", "4a", 0.0632, 0.5049, 0.9528], ["C", "4a", 0.1127, 0.5031, 0.0693], ["C", "4a", 0.1393, 0.005, 0.0492], ["C", "4a", 0.158, 0.9135, 0.8486], ["C", "4a", 0.2202, 0.8674, 0.3866], ["O", "4a", 0.0266, 0.0178, 0.1178], ["O", "4a", 0.0581, 0.8683, 0.7833], ["O", "4a", 0.2425, 0.7696, 0.3451], ["I", "4a", 0.2433, 0.6435, 0.6482]], "relaxed_in": "r²SCAN+rVV10", "before_relaxation": {"source": "a measured one from the Crystallography Open Database", "space_group": "P2_12_12_1", "cell": {"a": 7.27, "b": 10.778, "c": 12.029}, "sites": [["Mn", "4a", 0.1826, 0.0193, 0.4434], ["H", "4a", 0.0688, 0.1505, 0.6359], ["H", "4a", 0.0741, 0.6376, 0.2026], ["H", "4a", 0.0782, 0.2734, 0.4521], ["H", "4a", 0.0891, 0.4395, 0.9005], ["C", "4a", 0.0235, 0.1201, 0.5623], ["C", "4a", 0.0289, 0.1874, 0.4617], ["C", "4a", 0.0538, 0.6133, 0.1233], ["C", "4a", 0.0619, 0.5048, 0.9572], ["C", "4a", 0.1108, 0.5017, 0.0717], ["C", "4a", 0.1403, 0.0049, 0.0459], ["C", "4a", 0.1585, 0.9133, 0.8472], ["C", "4a", 0.2188, 0.8681, 0.3842], ["O", "4a", 0.0279, 0.0189, 0.1124], ["O", "4a", 0.0588, 0.8692, 0.7839], ["O", "4a", 0.2435, 0.7725, 0.3439], ["I", "4a", 0.247, 0.6428, 0.6492]]}}, "measured": ["Measured at 100 K: a = 7.270 Å, b = 10.778 Å and c = 12.029 Å (Romanov et al., Acta Crystallographica C, 2009; COD 2017412). The relaxed volume is 4.8% smaller. In the measured cell, the relaxed fractional coordinates put every atom but H within 0.08 Å of its measured place, and every H within 0.18 Å. A measured place of H is often rough, above all where it was found with X-rays, which hardly see H and put it too near the atom that it is bonded to."], "notes_on_the_results": {"notes": ["DFT reaches this structure both by itself and after a learned potential has taken the relaxation's first steps. No distortion of lower symmetry was looked for, except any that an order of spins or orbitals brings, so the crystal may be unstable against one.", "The strongest bonds, judged by their lengths, form separate MnH₄C₈O₃I groups, and the shortest contact between those is H–O at 2.43 Å. Between atoms other than H it is O–O at 3.09 Å.", "The formation energy is relative to antiferromagnetic δ-Mn (lower in r²SCAN+rVV10 than its usual form), H₂ molecules, graphite, O₂ molecules and solid I₂.", "No moments survive from a start with parallel spins.", "The band gap is indirect, from Γ to a point near k = (0.47, 0, 0). The least direct gap lies at a point near k = (0.43, 0, 0.23). Here k is in the reciprocal axes of the conventional cell."]}, "run_times": {"relaxation_and_ground_state": ["The learned potential PET-OMat, first guess at the structure, which DFT may not use (68 atoms): 35 s on 4 vCPUs (AMD EPYC).", "r²SCAN+rVV10 single point, 3 runs (68 atoms, 12 k-points): from 11 s to 33 s (spin-polarised) on 16 vCPUs (Intel Xeon), summing to 66 s.", "r²SCAN+rVV10 relaxation, 4 runs (68 atoms): from 17 s (12 k-points, 2 steps) to 85 s (12 k-points, 12 steps) on 16 vCPUs (Intel Xeon), summing to 3.2 min.", "r²SCAN+rVV10 single point with band energies, 4 runs (68 atoms, 12 k-points): from 24 s (bands at 22 k-points) to 53 s (bands at 46 k-points) on 16 vCPUs (Intel Xeon), summing to 2.5 min.", "r²SCAN+rVV10+SOC single point with band energies (68 atoms, 12 k-points, bands at 12 k-points): 1.9 min on 16 vCPUs (Intel Xeon).", "Together these used 2.4 vCPU-hours."]}}